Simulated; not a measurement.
{"formula": "C16H14CaN2O4", "space_group": "C2/c", "property": "surface energy and band edges", "of": {"face": "(1 1 0)", "termination": "half a plane of H, with H at 0.14 Å beneath it as cut"}, "method": {"name": "r²SCAN+rVV10 on a slab, with HSE06 for the band edges that are marked so", "program": "dft", "known_error": "In our tests on ten faces, ionisation energies were on average 0.4 eV off in HSE06 and 0.8 in r²SCAN, and up to 1.1 and 1.7 too low (MgO), and seven faces' affinities 0.3 and 0.4 eV off on average, and up to 0.9 and 1.2; the surface energy is untested."}, "notes": ["Layers, chains or molecules can stay where the learned potential left them, with forces under the limit, so the outer atoms' moves are unsure.", "The cut leaves half of one plane on each side, and a face that ends in a whole plane can have very different values.", "The cut breaks no bond between nearest neighbours.", "The slab is bare and stoichiometric. A learned potential (PET-OMat) chose its cut and starting positions, from which r²SCAN+rVV10 relaxed it, with its middle held. A reconstruction may have been missed.", "The remaining notes are on the crystal's structure and ground state.", "The gap in r²SCAN+rVV10 is typically 20 to 30% too narrow, by our tests."], "structure": {"cell": {"a": 10.418, "b": 20.745, "c": 6.738, "beta": 104.48}, "sites": [["Ca", "4e", 0, 0.0517, 0.25], ["C", "8f", 0.0328, 0.2101, 0.3576], ["C", "8f", 0.0353, 0.3286, 0.3497], ["C", "8f", 0.07, 0.2695, 0.4586], ["C", "8f", 0.121, 0.1529, 0.6515], ["C", "8f", 0.1412, 0.2677, 0.6658], ["C", "8f", 0.1488, 0.4587, 0.9953], ["C", "8f", 0.1674, 0.209, 0.7621], ["C", "8f", 0.2286, 0.0509, 0.0821], ["O", "8f", 0.1236, 0.0208, 0.9905], ["O", "8f", 0.2316, 0.0869, 0.2319], ["N", "8f", 0.0569, 0.1529, 0.4557], ["H", "8f", 0.0667, 0.3731, 0.432], ["H", "8f", 0.0647, 0.4326, 0.9016], ["H", "8f", 0.1269, 0.4899, 0.4968], ["H", "8f", 0.1353, 0.106, 0.7254], ["H", "8f", 0.1744, 0.313, 0.7427], ["H", "8f", 0.1671, 0.4423, 0.1541], ["H", "8f", 0.2212, 0.2046, 0.9212]], "relaxed_in": "r²SCAN+rVV10", "starting_structure": "a measured one from the Crystallography Open Database", "slab": {"atoms": 222, "thickness_A": 27.2, "surface_cell": {"a": 6.74, "b": 11.61, "gamma": 96.4}}}, "values": {"surface_energy_J_per_m2": 0.12, "ionisation_energy_eV": 5.58, "electron_affinity_eV": 2.62, "ionisation_energy_hse06_eV": 5.88, "electron_affinity_hse06_eV": 2.26, "gap_at_face_eV": 2.96, "tensile_surface_stress_averaged_over_directions_N_per_m": 0.1, "outer_atoms_move_out_from_slab_middle_A": {"H": 0.01}}, "ground_state": {"method": "r²SCAN+rVV10", "program": "dft", "energy_above_hull_meV_per_atom": 146, "magnetic_order": "none"}, "run_times": {"this_property": ["The learned potential PET-OMat, first guess at the structure, which DFT may not use (74 atoms): 34 s on 4 vCPUs (AMD EPYC).", "The learned potential PET-OMat, screening and relaxations of candidate slabs, 6 runs: from 8 s (at most 128 atoms) to 18 min (at most 200 atoms, 6 faces) on 16 vCPUs, summing to 37 min.", "r²SCAN+rVV10 relaxation in a fixed cell, 8 runs (cell with vacuum): from 1.7 min (148 atoms, 6 k-points, 12 steps) to 7.4 min (222 atoms, 4 k-points, 18 steps) on 16 vCPUs (Intel Xeon), summing to 31 min.", "r²SCAN+rVV10 single point, 15 runs: from 11 s (74 atoms, 18 k-points) to 75 s (148 atoms, 4 k-points, cell with vacuum) on 16 vCPUs, summing to 10 min.", "r²SCAN+rVV10 single point with band energies, 6 runs: from 9 s (74 atoms, 12 k-points, bands at 1 k-point) to 2.1 min (222 atoms, 4 k-points, bands at 14 k-points, cell with vacuum) on 16 vCPUs, summing to 7.3 min.", "HSE06 single point (74 atoms, 20 k-points): 38 s on 32 vCPUs (Intel Xeon).", "HSE06 single point, 3 runs (148 atoms, 4 k-points, cell with vacuum): 1.7 to 4.7 min each on 16 vCPUs (Intel Xeon), summing to 11 min.", "Together these used 26 vCPU-hours.", "These runs were for 4 cuts of its faces together."]}}